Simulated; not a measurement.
{"formula": "Rb2DyYS4", "space_group": "P2/m", "property": "band gap", "method": {"name": "HSE06, without phonons or spin–orbit coupling", "program": "our DFT code", "known_error": "In our tests on six semiconductors with 4f electrons in the core, HSE06's gap was narrower than the measured one, mostly an edge of absorption, by 0.35 eV on average and by up to 0.6."}, "notes": ["Real 4f levels can lie within the gap, and absorb light below it.", "Coordinates of k are in the reciprocal axes of the conventional cell.", "The remaining notes are on the crystal's structure and ground state.", "Dy is calculated as trivalent, with its 4f electrons held in the core, so their moment and levels are left out. Its PAW file is pslibrary's, regenerated with an added f projector that was set by agreement with VASP."], "structure": {"cell": {"a": 7, "b": 4.041, "c": 7.959, "beta": 107.05}, "sites": [["Rb", "1a", 0, 0, 0], ["Rb", "1e", 0.5, 0.5, 0], ["Dy", "1f", 0, 0.5, 0.5], ["Y", "1g", 0.5, 0, 0.5], ["S", "2m", 0.2308, 0, 0.6938], ["S", "2n", 0.2683, 0.5, 0.306]], "relaxed_in": "r²SCAN+rVV10", "starting_structure": "a calculated one from the Alexandria database"}, "values": {"band_gap_eV": 3.22, "gap_type": "direct", "valence_top_at": "Γ", "conduction_bottom_at": "Γ", "least_direct_gap_eV": 3.22}, "ground_state": {"method": "r²SCAN+rVV10", "program": "our DFT code", "energy_above_hull_meV_per_atom": 0, "band_gap_eV": 2.62, "magnetic_order_without_4f_moments": "none"}, "notes_on_the_results": {"notes": ["The conduction bands are as low at the zone-boundary point k = (0.5, 0.5, −0.5), to within 0.01 eV."]}, "run_times": {"this_property": ["Our DFT code, HSE06 single point with band energies (8 atoms, 50 k-points, bands at 6 k-points): 72 s on 16 vCPUs (Intel Xeon)."]}}